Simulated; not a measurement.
{"formula": "Ba6AgIn", "space_group": "I4/mmm", "property": "Bader charges", "method": {"name": "r²SCAN, with Bader's analysis of the density", "program": "our DFT code", "known_error": "In our tests on over 100 crystals, our DFT code's and VASP's mean charges of an element differed by 0.01 e in the median, and by about 0.3 e at most, in perchlorates, where our DFT code's match a calculation with all the electrons."}, "notes": ["Sites are numbered by element in the order of the structure's list, and are given only where an element's atoms differ by 0.05 e or more.", "A Bader charge is not an oxidation state: in a salt it's usually smaller, and in an alloy it also counts how the atoms share the space.", "Our own script averages the atoms' charges, and gives any maximum of the density on a bond between two like atoms of a non-metal or metalloid to those atoms.", "The remaining notes are on the crystal's structure and ground state.", "r²SCAN can give a metal moments that are too large, or that the real one lacks, and can choose the wrong order."], "caution": "Some of these results are doubtful; see the notes after them.", "values": {"mean_charges_e": null}, "structure": {"cell": {"a": 6.004, "c": 22.987}, "sites": [["Ba", "4e", 0, 0, 0.254], ["Ba", "8g", 0, 0.5, 0.0855], ["Ag", "2a", 0, 0, 0], ["In", "2b", 0, 0, 0.5]], "relaxed_in": "r²SCAN", "starting_structure": "a calculated one from the Alexandria database"}, "ground_state": {"method": "r²SCAN", "program": "our DFT code", "energy_above_hull_meV_per_atom": 20, "magnetic_order": "antiferromagnetic"}, "notes_on_the_results": {"notes": ["A run for this analysis departs from the ground state's: the energy differs by over 25 meV per atom and a moment differs by 0.22 μB. So one of the two isn't converged, or they are in different states. For that reason its figures, which follow, don't count as the crystal's values.", "Bader charges, in e, as each element's mean: Ba +0.52, Ag −1.37 and In −1.75.", "Where an element's atoms differ, their charges by site are: Ba1 −0.18 and Ba2 +0.87.", "The atoms' regions have mean volumes, in Å³, of: Ba 52.2, Ag 46.4 and In 54.9."]}, "run_times": {"this_property": ["Our DFT code, r²SCAN single point with Bader charges, 2 runs (16 atoms, 128 k-points, spin-polarised): 4.2 to 4.5 min each on 16 vCPUs (AMD EPYC)."]}}